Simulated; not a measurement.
{"formula": "Pt3GaB", "space_group": "P2_1/m", "property": "relaxed structure and formation energy", "method": {"name": "r²SCAN", "program": "our DFT code", "known_error": "On alloys and other crystals with few anions or none in our tests, it missed measured formation enthalpies by 0.05 eV per atom and volumes by 1.5% on average. Its competing phases and elements may have used any of our builds. Put on one zero, their energies agreed within 0.13 meV per atom in nine of ten, but about one magnetic run in fifty ended in another state."}, "notes": ["DFT took every step of the relaxation. No distortion of lower symmetry was looked for, except any that an order of spins or orbitals brings, so the crystal may be unstable against one.", "The values with spin–orbit coupling rest on a further run, with no atom moved. All the others leave it out. In our tests on six compounds, our DFT code and VASP differed by 0.01 eV per atom on average in the coupling's effect on the formation energy.", "The hull is built from a list of measured and predicted phases of these elements, in the same method. Most of those were relaxed by a learned potential and then loosely by DFT, which in a few left the potential's cell as it was.", "In our tests the cohesive energies of 22 transition metals missed by 0.4 eV per atom on average, and a compound carries its elements' errors in proportion.", "The states at the Fermi level are averaged over about 0.1 eV.", "A label such as Pt1 counts that element's sites, in the structure's order."], "structure": {"cell": {"a": 6.546, "b": 3.362, "c": 7.115, "beta": 115.67}, "sites": [["Pt", "2e", 0.0034, 0.25, 0.3201], ["Pt", "2e", 0.3221, 0.25, 0.9787], ["Pt", "2e", 0.6219, 0.25, 0.4101], ["Ga", "2e", 0.7584, 0.25, 0.8044], ["B", "2e", 0.2168, 0.25, 0.6547]], "relaxed_in": "r²SCAN", "before_relaxation": {"source": "a calculated one from the Alexandria database", "space_group": "P2_1/m", "cell": {"a": 6.534, "b": 3.382, "c": 7.28, "beta": 116.31}, "sites": [["Pt", "2e", 0.0048, 0.25, 0.325], ["Pt", "2e", 0.3179, 0.25, 0.978], ["Pt", "2e", 0.6172, 0.25, 0.4064], ["Ga", "2e", 0.7661, 0.25, 0.8059], ["B", "2e", 0.2222, 0.25, 0.659]]}}, "values": {"formation_energy_eV_per_atom": -0.357, "energy_above_hull_meV_per_atom": 97, "cohesive_energy_eV_per_atom": 5.57, "band_gap_eV": 0.0, "states_at_fermi_level_per_eV_per_atom": 0.23, "unenhanced_sommerfeld_coefficient_mJ_per_K2_per_mol_of_atoms": 0.54, "density_g_per_cm3": 15.67, "volume_Å3_per_atom": 14.11, "magnetic_order": "none", "formation_energy_with_spin_orbit_eV_per_atom": -0.319, "band_gap_with_spin_orbit_eV": 0.0, "states_at_fermi_level_with_spin_orbit_per_eV_per_atom": 0.24, "dimensions_of_bonding": 3, "is_polar": false, "nearest_neighbours_Å": {"Pt–B": 2.1, "Pt–Ga": 2.49}, "neighbours": {"Pt1": "3 B (1 at 2.18 and 2 at 2.27 Å), 2 Ga at 2.69 Å and 5 Pt (2 at 2.82, 1 at 2.83 and 2 at 2.91 Å)", "Pt2": "1 B at 2.10 Å, 2 Ga at 2.49 Å and 5 Pt (2 at 2.78, 2 at 2.82 and 1 at 2.84 Å)", "Pt3": "2 B at 2.14 Å (104° apart), 3 Ga (1 at 2.55 and 2 at 2.84 Å) and 6 Pt at 2.83 to 2.96 Å", "Ga": "7 Pt at 2.49 to 2.84 Å", "B": "6 Pt at 2.10 to 2.27 Å [BPt₆ octahedron, angles 80 to 106°]"}, "shortest_distances_of_other_pairs_Å": {"Ga–Ga": 3.36}, "lowest_mixture_of_other_formulas": [{"formula": "Pt2B", "space_group": "Pnnm", "share_of_atoms": 0.6, "formation_energy_eV_per_atom": -0.285, "structure_is_by_analogy": true}, {"formula": "PtGa", "space_group": "P6_3/mmc", "share_of_atoms": 0.4, "formation_energy_eV_per_atom": -0.708, "structure_is_from": "Alexandria"}], "energy_above_that_mixture_meV_per_atom": 97, "lower_form_from_a_second_start": {"space_group": "P2_1/m", "cell": {"a": 5.592, "b": 3.55, "c": 7.773, "beta": 116.55}, "sites": [["Pt", "2e", 0.0422, 0.25, 0.3538], ["Pt", "2e", 0.2857, 0.25, 0.9498], ["Pt", "2e", 0.5598, 0.25, 0.3668], ["Ga", "2e", 0.7854, 0.25, 0.8378], ["B", "2e", 0.2308, 0.25, 0.6634]]}}, "notes_on_the_results": {"notes": ["Started from a learned potential's guess instead, DFT relaxes the crystal into another form, with space group P2_1/m and 13.80 Å³ per atom, which is 19 meV per atom lower.", "Neighbours in that form: Pt1 has 3 B (1 at 2.15 and 2 at 2.31 Å), 6 Pt at 2.74 to 2.92 Å and 2 Ga at 2.75 Å. Pt2 has 1 B at 2.11 Å, 3 Ga (1 at 2.53 and 2 at 2.57 Å) and 5 Pt (2 at 2.80, 2 at 2.87 and 1 at 2.90 Å). Pt3 has 2 B at 2.20 Å (108° apart), 2 Ga at 2.58 Å and 5 Pt at 2.74 to 2.92 Å. Ga has 7 Pt at 2.53 to 2.75 Å, 1 B at 2.77 Å and 2 Ga at 3.14 Å [1 more B at 3.33 Å]. B has 6 Pt at 2.11 to 2.31 Å and 1 Ga at 2.77 Å.", "The other values and the later notes are of the crystal, and not of that form.", "The formation energy is relative to fcc Pt, α-Ga and α-rhombohedral B.", "Another structure of this formula, one from Alexandria in space group R32, lies 88 meV per atom below the crystal. That structure has a formation energy of −0.444 eV per atom and 14.7 Å³ per atom, and is listed with 10 atoms in its primitive cell. On its own mesh of k-points, that structure's gap is zero in r²SCAN.", "No lower state came from starting with parallel spins.", "Its electrons could fill whole bands, but these overlap the next by at least 1.51 eV."]}, "run_times": {"relaxation_and_ground_state": ["The learned potential PET-MAD, first guess at the structure, which DFT may not use (10 atoms): 8 s on 4 vCPUs (AMD EPYC).", "Our DFT code, r²SCAN single point, 4 runs (10 atoms): from 14 s (240 k-points, light settings) to 19 s (64 k-points, spin-polarised) on 4 vCPUs (Intel Xeon), summing to 64 s.", "Our DFT code, r²SCAN single point, 6 runs (10 atoms): from 8 s (616 k-points) to 30 s (240 k-points, spin-polarised, light settings) on 16 vCPUs (Intel Xeon), summing to 85 s.", "Our DFT code, r²SCAN relaxation, 3 runs (10 atoms): from 14 s (270 k-points, 5 steps) to 19 s (616 k-points, 4 steps) on 16 vCPUs (Intel Xeon), summing to 52 s.", "Our DFT code, r²SCAN relaxation (10 atoms, 96 k-points, 5 steps): 16 s on 4 vCPUs (Intel Xeon).", "Our DFT code, r²SCAN single point with band energies (10 atoms, 324 k-points, bands at 426 k-points): 12 s on 16 vCPUs (Intel Xeon).", "Our DFT code, r²SCAN single point with density of states (10 atoms, 144 k-points, 1,152-point k-mesh for the density of states): 9 s on 16 vCPUs (Intel Xeon).", "Our DFT code, r²SCAN+SOC single point with density of states (10 atoms, 144 k-points, 1,152-point k-mesh for the density of states): 40 s on 16 vCPUs (Intel Xeon).", "Together these used 59 vCPU-minutes."]}}